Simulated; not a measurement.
{"formula": "MnNi15As4", "space_group": "P4/mmm", "property": "magnetocrystalline anisotropy and orbital moments", "method": {"name": "r²SCAN with spin–orbit coupling, in the projected form, by second variation, summed by tetrahedra", "program": "dft", "known_error": "On 20 ferromagnetic metals in our tests, given their measured structures and orders, it had the measured easy direction for 16 and the anisotropy constant within a factor of two for 10, but another order can reverse its sign. r²SCAN has no unique form for spins that can tilt. On 60 random magnets with small cells, in the DFT code but with smearing, older PAW data and coarser k-meshes, the spin–orbit part in its multicollinear form, which we trust less, differed from the projected form's by a median of 21%, and had the other sign for 6. In the projected form, second variation came within 10% of self-consistent runs for 56 of the 58 of those that had both."}, "notes": ["These values belong to the calculated collinear order, which may well not be the real one, and another order would have others.", "The anisotropy is for 0 K, and includes the dipolar energy. We haven't tested the orbital moments against measurements.", "An element's sites are numbered as they come in the structure.", "The remaining notes are on the crystal's structure and ground state.", "r²SCAN can give a metal moments that are too large, or that the real one lacks, and can choose the wrong order."], "caution": "Some of these results are doubtful; see the notes after them.", "values": {"anisotropy_constant_MJ_per_m3": 0.032, "anisotropy_energy_meV_per_magnetic_atom": 0.0076, "easy_axis": "c", "direction_is_clear_of_the_k_point_error": false, "spin_magnetisation_T": 0.58, "orbital_moments_μB": {"spins along c": {"Mn": 0.014, "Ni1": 0.039, "Ni2": 0.037, "Ni3": 0.018, "Ni4": 0.016, "Ni5": 0.035, "Ni6": 0.039, "As1": 0.002, "As2": 0.002}, "spins along [110]": {"Mn": 0.015, "Ni1": 0.046, "Ni2": 0.03, "Ni3": 0.035, "Ni4": 0.035, "Ni5": 0.029, "Ni6": 0.027, "As1": 0.002, "As2": 0.002}}}, "structure": {"cell": {"a": 3.557, "c": 17.81}, "sites": [["Mn", "1a", 0, 0, 0], ["Ni", "1c", 0.5, 0.5, 0], ["Ni", "2e", 0, 0.5, 0.5], ["Ni", "2h", 0.5, 0.5, 0.2019], ["Ni", "2h", 0.5, 0.5, 0.4001], ["Ni", "4i", 0, 0.5, 0.1002], ["Ni", "4i", 0, 0.5, 0.3002], ["As", "2g", 0, 0, 0.1975], ["As", "2g", 0, 0, 0.3996]], "relaxed_in": "r²SCAN", "starting_structure": "a calculated one from the Alexandria database"}, "ground_state": {"method": "r²SCAN", "program": "dft", "energy_above_hull_meV_per_atom": 54, "magnetic_order": "ferromagnetic", "kind_of_order_is_decided_in_this_method": false}, "notes_on_the_results": {"notes": ["Spin–orbit coupling is added to the collinear state by second variation. In r²SCAN the spin moments within atomic spheres are Mn 3.63, Ni1 0.85, Ni2 0.44, Ni3 0.49, Ni4 0.43, Ni5 0.60, Ni6 0.48, As1 0.06, As2 0.06 μB. The magnetic atoms are taken to be those of Mn, Ni1 and Ni5.", "The easy axis comes out as c. Spins at right angles to it, along [110], cost 0.0076 meV per magnetic atom more, so K = 0.032 MJ/m³, to within about 0.094 from the k-points and how they are summed. K is too near its error, so which direction is easier isn't settled.", "In meV per magnetic atom, the energy along [110] less that along c is made of +0.042 from spin–orbit coupling in second variation with smearing, −0.014 from removing the smearing and −0.020 from the dipolar fields between the atoms (without a sample's shape). Half the change in each element's spin–orbit energy is Mn −0.001, Ni +0.043, As +0.002. That splits what two elements cause together equally between them, and would add up to the first part if second order were exact.", "Orbital moments are means over a site's atoms, projected on orthogonalised (Löwdin) atomic orbitals, in second variation, and positive where parallel to the atom's spin.", "The anisotropy field 2|K|/M would be 0.141 T and the hardness 0.35, but no field, magnetic hardness or energy product is given as a value, since K's sign isn't settled.", "The dipolar part is summed over the spin density of the run without spin–orbit coupling. It leaves out each atom's field on itself, taking an atom to be all the points that lie nearest to it. With touching spheres as the atoms, it would be −0.0198 meV per magnetic atom, in place of −0.0199.", "In its projected form, r²SCAN sees the spin density only along the direction that is being tested, so a tilt of the spins away from that direction has no exchange field.", "The finest k-mesh has 2,904 points. The directions' energies are summed on it by tetrahedra, which have no smearing but converge more slowly with the k-mesh. The density, the spin and orbital moments and the elements' shares have a Gaussian smearing of 0.1 eV. The PAW data and the cutoff, of 528 eV, are the defaults of the DFT code.", "The remaining notes are on the crystal's structure and ground state.", "The magnetic order is undecided, since the lowest states are too close to rank with confidence."]}, "run_times": {"this_property": ["r²SCAN single point (20 atoms, 363 k-points, spin-polarised): 67 s on 8 vCPUs (Intel Xeon).", "NumPy and SciPy, dipolar sum over the spin density: 10 s on 8 vCPUs (Intel Xeon).", "r²SCAN single point with force-theorem magnetic anisotropy, continued from the converged state (20 atoms, 363 k-points, 2,904-point k-mesh for the non-self-consistent bands, spin-polarised): 9.8 min on 8 vCPUs (Intel Xeon).", "Together these used 89 vCPU-minutes."]}}